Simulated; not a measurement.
{"series": "P in place of Sb at the dislocations of AlSb", "what_changes": "the dislocation", "about": "These values are gathered from the members' own records, and the series may have further members that aren't given here. A pair of members is compared in the methods that have both. The methods disagree on it if two put it in opposite orders, each by more than any stated margin, and it's otherwise too close to tell if one is within that margin. Signs are counted likewise. A percentage is null where the mean size is within the margin. Agreement between methods doesn't show that they're right.", "quantities": [{"quantity": "the binding energy at the best place found, with the Fermi level at mid-gap unless a note says otherwise, in eV (positive for attraction)", "methods_and_checks": ["Plane-wave PAW DFT, on periodic arrays of dislocations 1 to 4 nm apart. r²SCAN relaxed the structures, and the other methods are single points. This kind of calculation missed its small check against measurements. In Si, r²SCAN binds neutral O 44% and neutral B 90% more strongly than measured, and neutral Au 53% more weakly, though measurements average over sites. A weaker check of sites, mostly against images of nitride alloys, passed with 9 of 10: in eight cases in GaN, AlN and diamond (four from one experiment) r²SCAN puts the solute on the observed side of the core, as its size alone would, and in GaN it picks the dislocation that gathers more Al, but not the one that gathers more Mg. Binding energies in other hosts, and the charge levels, are unchecked."], "members": [{"member": "30° Shockley partial (Al core)", "r²SCAN": 0.22, "HSE06": 0.23, "dielectric-dependent r²SCAN hybrid": 0.23}, {"member": "30° Shockley partial (Sb core)", "r²SCAN": 0.29, "HSE06": 0.3, "dielectric-dependent r²SCAN hybrid": 0.3}, {"member": "90° Shockley partial (Al core; double period)", "r²SCAN": 0.29, "HSE06": 0.29, "dielectric-dependent r²SCAN hybrid": 0.3}, {"member": "90° Shockley partial (Sb core; double period)", "note": "Its Fermi level is 40% of the way up the gap.", "r²SCAN": 0.42, "HSE06": 0.42, "dielectric-dependent r²SCAN hybrid": 0.43}], "agreement": {"margin": 0.03, "all methods": {"on_each_member's_sign": {"agree": 4, "disagree": 0}, "on_each_pair's_order": {"agree": 5, "disagree": 0, "too_close_to_tell": 1}}, "HSE06 against r²SCAN": {"on_each_member's_sign": {"agree": 4, "disagree": 0}, "on_each_pair's_order": {"agree": 5, "disagree": 0, "too_close_to_tell": 1}, "mean_difference": 0.005, "mean_absolute_difference_as_percent_of_the_mean_size": 1.6, "mean_absolute_difference_in_changes_between_members_as_percent_of_their_mean_size": 6.7}, "dielectric-dependent r²SCAN hybrid against r²SCAN": {"on_each_member's_sign": {"agree": 4, "disagree": 0}, "on_each_pair's_order": {"agree": 5, "disagree": 0, "too_close_to_tell": 1}, "mean_difference": 0.01, "mean_absolute_difference_as_percent_of_the_mean_size": 3.3, "mean_absolute_difference_in_changes_between_members_as_percent_of_their_mean_size": 0.0}}}]}